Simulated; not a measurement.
{"formula": "OsGa3", "space_group": "P4_2/mnm", "property": "phonon spectrum", "method": {"name": "harmonic phonons by finite displacements in r²SCAN", "program": "The DFT code for the forces and phonopy 4.13 for the interpolation, with our own scripts for the force constants and sums", "known_error": "In our tests of r²SCAN on insulators without moments, the highest optical frequency at Γ, without any longitudinal shift, was typically 1.3% from the measured one (91 crystals) and the entropy at 298 K 1.2% (62), with nine in ten within about 6 and 4%, but one soft polar mode was 30% too low."}, "notes": ["The force constants are from frozen waves at 6 distinct wavevectors, on a superlattice that is at least 12 Å across.", "The LO–TO splitting is from Born charges and ε∞ found by perturbation theory with r²SCAN.", "The optical frequencies at Γ are without the shift of the longitudinal modes.", "The sums over the modes are given whether or not the crystal survives to each temperature, and leave out anharmonicity and thermal expansion.", "An instability between the calculated wavevectors could be missed, as could a weak one to a uniform strain.", "The Debye temperature is that of a Debye spectrum with the same mean frequency, and can lie far from the usual one, which rests on the sound waves.", "The dispersion's lines are in the reciprocal axes of the conventional cell, and run from Γ up to the wave that doubles the primitive cell. A point with * is interpolated, which is least sure for the lowest branches, and can make a real mode imaginary. At ζ = 0 the longitudinal modes have their shift for that direction.", "The values leave out spin–orbit coupling.", "The remaining notes are on the crystal's structure and ground state.", "In an intermetallic compound, boride, carbide or silicide of a transition metal, the gap in r²SCAN can be too wide as well as too narrow."], "structure": {"cell": {"a": 6.483, "c": 6.788}, "sites": [["Os", "4f", 0.161, 0.161, 0], ["Ga", "4c", 0, 0.5, 0], ["Ga", "8j", 0.3456, 0.3456, 0.266]], "relaxed_in": "r²SCAN", "starting_structure": "a calculated one from the Materials Project"}, "values": {"has_imaginary_modes": false, "highest_frequency_cm-1": 330, "optical_frequencies_at_gamma_cm-1": [71, 78, 82, 82, 88, 88, 91, 106, 106, 106, 110, 120, 127, 127, 132, 133, 139, 139, 144, 144, 147, 150, 150, 150, 159, 165, 166, 174, 181, 181, 182, 182, 212, 244, 244, 245, 245, 249, 275, 277, 282, 297, 297, 307, 307], "highest_longitudinal_frequency_at_gamma_cm-1": 330, "frequencies_at_zone_boundary_cm-1": {"R": [61, 61, 79, 79, 82, 82, 88, 88, 104, 104, 107, 107, 107, 107, 114, 114, 122, 122, 129, 129, 140, 140, 146, 146, 150, 150, 152, 152, 164, 164, 177, 177, 182, 182, 192, 192, 244, 244, 251, 251, 271, 271, 273, 273, 303, 303, 312, 312], "Z": [65, 65, 74, 74, 75, 75, 84, 84, 93, 93, 95, 95, 117, 117, 118, 118, 132, 132, 136, 136, 146, 146, 146, 146, 156, 156, 159, 159, 165, 165, 176, 176, 178, 178, 181, 181, 239, 239, 249, 249, 267, 267, 296, 296, 300, 300, 306, 306], "X": [66, 66, 69, 69, 84, 84, 88, 88, 96, 96, 97, 97, 106, 106, 115, 115, 125, 125, 139, 139, 139, 139, 149, 149, 152, 152, 157, 157, 167, 167, 171, 171, 181, 181, 196, 196, 241, 241, 257, 257, 266, 266, 272, 272, 303, 303, 316, 316], "M": [71, 71, 71, 71, 90, 90, 91, 91, 95, 95, 99, 99, 103, 103, 120, 120, 120, 120, 134, 134, 135, 135, 151, 151, 153, 153, 156, 156, 160, 160, 172, 172, 182, 182, 197, 197, 244, 244, 263, 263, 264, 264, 264, 264, 301, 301, 322, 322], "A": [72, 72, 78, 78, 80, 80, 87, 87, 97, 97, 105, 105, 112, 112, 113, 113, 117, 117, 131, 131, 131, 131, 132, 132, 150, 150, 157, 157, 160, 160, 183, 183, 193, 193, 203, 203, 248, 248, 253, 253, 257, 257, 275, 275, 301, 301, 317, 317]}, "dispersion_cm-1": {"(ζ, 0, 0)": {"ζ = 0": [0, 0, 0, 71, 78, 82, 84, 88, 88, 91, 106, 106, 107, 110, 120, 127, 127, 132, 133, 139, 140, 144, 144, 147, 150, 150, 159, 161, 165, 166, 174, 181, 182, 182, 197, 212, 244, 244, 245, 249, 250, 275, 277, 282, 297, 297, 307, 330], "ζ = 1/4*": [38, 40, 62, 76, 77, 83, 84, 86, 88, 92, 98, 104, 106, 111, 112, 119, 131, 133, 136, 137, 140, 141, 141, 149, 149, 157, 160, 160, 168, 168, 172, 175, 176, 182, 198, 204, 241, 243, 250, 254, 256, 273, 274, 278, 299, 303, 307, 326], "ζ = 1/2": [66, 66, 69, 69, 84, 84, 88, 88, 96, 96, 97, 97, 106, 106, 115, 115, 125, 125, 139, 139, 139, 139, 149, 149, 152, 152, 157, 157, 167, 167, 171, 171, 181, 181, 196, 196, 241, 241, 257, 257, 266, 266, 272, 272, 303, 303, 316, 316]}, "(ζ, ζ, 0)": {"ζ = 0": [0, 0, 0, 71, 78, 82, 84, 88, 88, 91, 106, 106, 107, 110, 120, 127, 127, 132, 133, 139, 140, 144, 144, 147, 150, 150, 159, 161, 165, 166, 174, 181, 182, 182, 197, 212, 244, 244, 245, 249, 250, 275, 277, 282, 297, 297, 307, 330], "ζ = 1/4*": [48, 52, 74, 78, 82, 86, 86, 89, 90, 91, 94, 104, 105, 109, 115, 117, 122, 127, 137, 137, 139, 142, 146, 147, 149, 154, 156, 162, 169, 169, 171, 171, 178, 189, 191, 201, 241, 244, 254, 255, 259, 270, 270, 276, 299, 305, 310, 325], "ζ = 1/2": [71, 71, 71, 71, 90, 90, 91, 91, 95, 95, 99, 99, 103, 103, 120, 120, 120, 120, 134, 134, 135, 135, 151, 151, 153, 153, 156, 156, 160, 160, 172, 172, 182, 182, 197, 197, 244, 244, 263, 263, 264, 264, 264, 264, 301, 301, 322, 322]}, "(0, 0, ζ)": {"ζ = 0": [0, 0, 0, 71, 78, 82, 82, 88, 88, 106, 106, 107, 110, 113, 120, 127, 127, 132, 133, 139, 139, 144, 144, 147, 150, 150, 159, 160, 165, 166, 174, 181, 181, 182, 182, 212, 244, 244, 245, 245, 249, 277, 282, 297, 297, 306, 307, 307], "ζ = 1/4*": [37, 37, 53, 73, 77, 82, 82, 90, 90, 96, 96, 109, 112, 119, 119, 122, 122, 131, 135, 143, 143, 146, 146, 149, 153, 154, 154, 162, 163, 167, 174, 175, 179, 179, 181, 201, 241, 241, 248, 248, 256, 275, 286, 298, 298, 303, 307, 307], "ζ = 1/2": [65, 65, 74, 74, 75, 75, 84, 84, 93, 93, 95, 95, 117, 117, 118, 118, 132, 132, 136, 136, 146, 146, 146, 146, 156, 156, 159, 159, 165, 165, 176, 176, 178, 178, 181, 181, 239, 239, 249, 249, 267, 267, 296, 296, 300, 300, 306, 306]}}, "density_of_states": {"bin_width_cm-1": 20, "percent_of_modes": [0, 0, 2, 7, 13, 11, 11, 13, 10, 7, 1, 0, 9, 7, 2, 7, 1]}, "mean_frequency_cm-1": 164, "mean_frequency_by_element_cm-1": {"Os": 162, "Ga": 165}, "debye_temperature_of_the_mean_frequency_K": 315, "widest_gap_cm-1": 27, "branch_groups": [{"branches": 36, "range_cm-1": [0, 212], "kinetic_energy_percent": {"Ga": 72, "Os": 28}}, {"branches": 12, "range_cm-1": [239, 330], "kinetic_energy_percent": {"Ga": 85, "Os": 15}}], "zero_point_energy_meV_per_atom": 30.6, "vibrational_free_energy_meV_per_atom": {"50 K": 30, "100 K": 26, "200 K": 7, "298 K": -23, "600 K": -159, "1000 K": -399}, "vibrational_entropy_J_per_K_mol_atoms": {"50 K": 3.4, "100 K": 11.6, "200 K": 25.0, "298 K": 34.1, "600 K": 50.9, "1000 K": 63.5}, "isochoric_heat_capacity_J_per_K_mol_atoms": {"50 K": 7.5, "100 K": 16.1, "200 K": 21.9, "298 K": 23.5, "600 K": 24.6, "1000 K": 24.8}, "isochoric_specific_heat_at_298_K_J_per_g_K": 0.235, "mean_on_site_force_constant_N_per_m": {"Os": 337, "Ga": 137}, "rms_displacement_along_one_axis_at_298_K_Å": {"Os": 0.053, "Ga": 0.087}, "rms_displacement_along_one_axis_at_0_K_Å": {"Os": 0.026, "Ga": 0.043}, "rms_displacement_by_axis_at_298_K_Å": {"Os": {"c": 0.056, "perpendicular to c": 0.052}, "Ga": {"c": 0.091, "perpendicular to c": 0.084}}}, "ground_state": {"method": "r²SCAN", "program": "dft", "energy_above_hull_meV_per_atom": 0, "magnetic_order": "none"}, "notes_on_the_results": {"notes": ["The zone's boundary is listed only where a wave doubles the cell. The softest mode there has 71% of its kinetic energy on Ga and 29% on Os. Ga moves furthest."]}, "run_times": {"this_property": ["r²SCAN single point (16 atoms, 128 k-points): 18 s on 4 vCPUs (AMD EPYC).", "r²SCAN single point, 36 runs: from 16 s (16 atoms, 128 k-points) to 52 s (32 atoms, 64 k-points) on 16 vCPUs, summing to 22 min.", "r²SCAN DFPT permittivity and Born charges with their ground state (16 atoms, 5×5×5 k-mesh, further k-points of its own for the field's response): 32 s on 16 vCPUs (AMD EPYC).", "phonopy, phonon spectrum and thermal properties from given force constants (16 atoms): 4 s on 4 vCPUs (Intel Xeon).", "phonopy, phonon density of states from given force constants (16 atoms): 1 s on 4 vCPUs (Intel Xeon).", "phonopy, phonon dispersion from given force constants (16 atoms): 2 s on 4 vCPUs (Intel Xeon).", "Together these used 5.9 vCPU-hours."]}}